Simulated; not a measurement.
{"formula": "Ba2InSn", "space_group": "P2_1/m", "property": "Mössbauer parameters", "of": {"nucleus": "119Sn"}, "method": {"name": "r²SCAN", "program": "dft", "known_error": "In our tests its isomer shifts missed 27 measured ones by 0.12 mm/s on average, and its splittings were typically a quarter off, and too large for tin(II)."}, "notes": ["The parameters are for atoms at rest. Velocities are for the γ ray of 23.87 keV. The splitting has the sign of eQVzz, for the excited level's tabulated quadrupole moment Q of −132 mb (Stone, IAEA, INDC(NDS)-0833, 2021).", "The hyperfine field rests on the calculated magnetic order, leaves out its orbital and dipolar parts, and isn't given as a value. At Sb in Pd₂MnSb it was 15% too large (Phys. Rev. C 13, OSTI 7362589).", "The isomer shift is against CaSnO₃ or SnO₂, from the density at the nucleus by a straight line that is fitted to the measured shifts of 27 sites. How well it ranks similar crystals hasn't been tested.", "Spin–orbit coupling is left out, which can move the gradients at and beside In and Sn. In our tests it moved some heavy elements' by next to nothing, and Bi's in Bi₂Se₃ by over half.", "The gradients are those of the magnetic state, whose order, uneven filling of the orbitals or slight distortion can give a site a gradient or an asymmetry that the structure's symmetry forbids.", "The remaining notes are on the crystal's structure and ground state.", "r²SCAN can choose the wrong magnetic order, or give one to a crystal that really has none."], "caution": "The crystal's structure or ground state is in some doubt; see the notes after the results.", "values": {"sites": {"Sn": {"isomer_shift_mm_per_s": 1.96, "quadrupole_splitting_mm_per_s": 0.86, "Vzz_1e21_V_per_m2": -9.54, "asymmetry": 0.76, "Vzz_axis": "at 89° to its shortest bond (to In)", "contact_hyperfine_field_T": null}}}, "structure": {"cell": {"a": 7.024, "b": 4.8, "c": 10.197, "beta": 107.7}, "sites": [["Ba", "2e", 0.2026, 0.25, 0.43], ["Ba", "2e", 0.7104, 0.25, 0.9314], ["In", "2e", 0.6434, 0.25, 0.2849], ["Sn", "2e", 0.1462, 0.25, 0.7853]], "relaxed_in": "r²SCAN", "starting_structure": "a calculated one from the Alexandria database"}, "ground_state": {"method": "r²SCAN", "program": "dft", "energy_above_hull_meV_per_atom": 17, "magnetic_order": "antiferromagnetic"}, "notes_on_the_results": {"notes": ["At Sn the calculation gives a contact hyperfine field of size 3.3 T.", "By Löwdin's projections, Sn's valence shell holds 1.37 s and 3.04 p electrons, of which the p orbital along the axis of Vzz holds 1.12 electrons, and the two across it 0.96 each on average. These counts move charge from anions to cations, so they compare only between sites with like neighbours, and to about 0.03 electron. In our tests an imbalance of under 0.2 electron followed the gradient poorly. In a few test crystals an s electron was worth about +3.6 mm/s of shift, and a p electron −0.4.", "The remaining notes are on the crystal's structure and ground state.", "In r²SCAN, a gap as narrow as this crystal's is often half the real one, or less."]}, "run_times": {"this_property": ["r²SCAN single point with electric field gradients (8 atoms, 120 k-points, spin-polarised): 45 s on 16 vCPUs (AMD EPYC).", "r²SCAN single point (8 atoms, 120 k-points, spin-polarised): 50 s on 16 vCPUs (AMD EPYC).", "Together these used 25 vCPU-minutes."]}}